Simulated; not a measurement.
{"formula": "Tl2ZnSnF6", "space_group": "R-3", "property": "Bader charges", "method": {"name": "r²SCAN, with Bader's analysis of the density", "program": "our DFT code", "known_error": "In our tests on over 100 crystals, our DFT code's and VASP's mean charges of an element differed by 0.01 e in the median, and by about 0.3 e at most, in perchlorates, where our DFT code's match a calculation with all the electrons."}, "notes": ["A Bader charge is not an oxidation state: in a salt it's usually smaller, and in an alloy it also counts how the atoms share the space.", "Our own script averages the atoms' charges, and gives any maximum of the density on a bond between two like atoms of a non-metal or metalloid to those atoms.", "The values leave out spin–orbit coupling.", "The remaining notes are on the crystal's structure and ground state.", "Without spin–orbit coupling, the gap in r²SCAN of a halide of Tl or Pb is typically about 10% too narrow.", "With spin–orbit coupling a gap in r²SCAN is usually too narrow, so it needn't be nearer the real one than the gap without."], "structure": {"cell": {"a": 6.273, "c": 14.71}, "sites": [["Tl", "6c", 0, 0, 0.2444], ["Zn", "3a", 0, 0, 0], ["Sn", "3b", 0, 0, 0.5], ["F", "18f", 0.0336, 0.4766, 0.7481]], "relaxed_in": "r²SCAN", "starting_structure": "a calculated one from the Alexandria database"}, "values": {"mean_charges_e": {"Tl": 0.87, "Zn": 1.51, "Sn": 1.66, "F": -0.82}, "mean_basin_volumes_Å3": {"Tl": 27.6, "Zn": 8.5, "Sn": 18.0, "F": 14.2}}, "ground_state": {"method": "r²SCAN", "program": "our DFT code", "energy_above_hull_meV_per_atom": 71, "magnetic_order": "none"}, "run_times": {"this_property": ["Our DFT code, r²SCAN single point with Bader charges (10 atoms, 6×6×6 k-mesh): 15 s on 4 vCPUs (Intel Xeon)."]}}